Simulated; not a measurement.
{"formula": "Na7Y2(P3O10)(P2O7)2", "space_group": "P2/c", "property": "Bader charges", "method": {"name": "r²SCAN, with Bader's analysis of the density", "program": "our DFT code", "known_error": "In our tests on over 100 crystals, our DFT code's and VASP's mean charges of an element differed by 0.01 e in the median, and by about 0.3 e at most, in perchlorates, where our DFT code's match a calculation with all the electrons."}, "notes": ["Sites are numbered by element in the order of the structure's list, and are given only where an element's atoms differ by 0.05 e or more.", "A Bader charge is not an oxidation state: in a salt it's usually smaller, and in an alloy it also counts how the atoms share the space.", "Our own script averages the atoms' charges, and gives any maximum of the density on a bond between two like atoms of a non-metal or metalloid to those atoms.", "The remaining notes are on the crystal's structure and ground state.", "The gap in r²SCAN is typically 20 to 30% too narrow, by our tests."], "structure": {"cell": {"a": 16.144, "b": 5.385, "c": 12.29, "beta": 97.67}, "sites": [["Na", "2e", 0, 0.2205, 0.25], ["Na", "4g", 0.094, 0.3554, 0.9642], ["Na", "4g", 0.3642, 0.3369, 0.1105], ["Na", "4g", 0.4368, 0.2023, 0.485], ["Y", "4g", 0.2255, 0.1512, 0.3144], ["P", "2f", 0.5, 0.9217, 0.25], ["P", "4g", 0.1098, 0.3436, 0.6969], ["P", "4g", 0.2226, 0.1291, 0.5561], ["P", "4g", 0.37, 0.3655, 0.8433], ["O", "4g", 0.0349, 0.443, 0.624], ["O", "4g", 0.106, 0.0761, 0.7354], ["O", "4g", 0.1367, 0.4778, 0.2923], ["O", "4g", 0.1542, 0.0479, 0.4647], ["O", "4g", 0.1865, 0.3555, 0.6224], ["O", "4g", 0.2501, 0.0777, 0.1364], ["O", "4g", 0.2921, 0.2497, 0.5022], ["O", "4g", 0.2985, 0.1868, 0.8487], ["O", "4g", 0.3401, 0.3836, 0.296], ["O", "4g", 0.4226, 0.266, 0.747], ["O", "4g", 0.428, 0.3759, 0.9493], ["O", "4g", 0.4846, 0.0595, 0.1439]], "relaxed_in": "r²SCAN", "starting_structure": "a calculated one from the Materials Project"}, "values": {"mean_charges_e": {"Na": 0.91, "Y": 2.34, "P": 3.87, "O": -1.59}, "charges_of_unlike_sites_e": {"O1": -1.6, "O2": -1.58, "O3": -1.58, "O4": -1.58, "O5": -1.62, "O6": -1.57, "O7": -1.58, "O8": -1.57, "O9": -1.57, "O10": -1.62, "O11": -1.59, "O12": -1.58}, "mean_basin_volumes_Å3": {"Na": 9.2, "Y": 12.2, "P": 2.8, "O": 17.1}}, "ground_state": {"method": "r²SCAN", "program": "our DFT code", "energy_above_hull_meV_per_atom": 9, "magnetic_order": "none"}, "run_times": {"this_property": ["Our DFT code, r²SCAN single point with Bader charges (80 atoms, 36 k-points): 93 s on 16 vCPUs (Intel Xeon)."]}}